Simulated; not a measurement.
{"formula": "BaNiScS3", "space_group": "Cmcm", "property": "plasma frequency and Fermi velocity", "method": {"name": "r²SCAN", "program": "The DFT code and BoltzTraP2 26.3.1", "known_error": "In our tests on 28 metals, its plasma frequencies missed the measured ones by 13% in the median and were mostly too high, most of all in the magnets Fe and FeSn, at 1.7 and 2.6 times the measured."}, "notes": ["BoltzTraP2 interpolated the bands from 313 irreducible k-points. The sums over the Fermi surface are at 300 K, without spin–orbit coupling. The plasma frequency is Drude's, unscreened. All electrons are taken to have one mean free path λ, which isn't calculated. Correlations that make electrons heavier are left out.", "These are the figures of the magnetic order that is given, and can change much with that order.", "The remaining notes are on the crystal's structure and ground state.", "Without a U, r²SCAN can turn an insulating sulfide or selenide with moments into a metal, as r²SCAN did GaV₄S₈ in our tests, though most such metals had no gap in HSE06 either.", "r²SCAN can give a metal moments that are too large, or that the real one lacks, and can choose the wrong order."], "caution": "Some of these results are doubtful; see the notes after them.", "values": {"plasma_frequency_eV": 1.21, "rms_fermi_velocity_1e5_m_per_s": 2.36, "resistivity_times_mean_free_path_1e-16_ohm_m2": 83.4, "lowest_plasma_frequency_eV": 0.09, "highest_plasma_frequency_eV": 2.08, "resistivity_times_mean_free_path_along_best_axis_1e-16_ohm_m2": 28.4, "resistivity_times_mean_free_path_along_worst_axis_1e-16_ohm_m2": null}, "structure": {"cell": {"a": 3.87, "b": 13.431, "c": 9.748}, "sites": [["Ba", "4c", 0, 0.2571, 0.25], ["Ni", "4c", 0, 0.5297, 0.25], ["Sc", "4a", 0, 0, 0], ["S", "4c", 0, 0.9392, 0.25], ["S", "8f", 0, 0.3739, 0.5579]], "relaxed_in": "r²SCAN", "starting_structure": "a calculated one from the Alexandria database"}, "ground_state": {"method": "r²SCAN", "program": "dft", "energy_above_hull_meV_per_atom": 25, "magnetic_order": "antiferromagnetic", "kind_of_order_is_decided_in_this_method": false}, "notes_on_the_results": {"notes": ["The plasma frequency is 2.08 eV along a, 0.21 along b and 0.09 along c, with a root mean square of 1.21. On their own k-mesh, these sums have 0.21 states per eV and atom at the Fermi level.", "The resistivity times λ is 28.4 × 10⁻¹⁶ Ω m² along a, 1600 along b and 8900 along c, with a harmonic mean of 83.4. A product of over 999 isn't given as a value, since it is only rough, and the k-mesh's noise can make it far too low.", "A plasma frequency under 0.2 eV may be mostly the k-mesh's noise.", "Its free electrons move almost only along one direction. Such a metal often opens a gap by a Peierls distortion, which needs a larger cell or less symmetry than the relaxation allows.", "The remaining notes are on the crystal's structure and ground state.", "The magnetic order is undecided, since the lowest states are too close to rank with confidence.", "In its magnetic order, a distortion strains the crystal by up to 0.8% and shifts atoms by up to 0.08 Å, which is averaged out in the structure that is given."]}, "run_times": {"this_property": ["r²SCAN single point with band energies, 5 runs (24 atoms, 225 k-points, spin-polarised): from 79 s (bands at 43 k-points) to 2.6 min (bands at 313 k-points) on 16 vCPUs (AMD EPYC), summing to 10 min.", "BoltzTraP2, band interpolation and Boltzmann transport, 3 runs (24 atoms, 14 bands): from 3 s (43 irreducible k-points) to 3 s (313 irreducible k-points) on 4 vCPUs (AMD EPYC), summing to 9 s.", "Together these used 2.8 vCPU-hours."]}}